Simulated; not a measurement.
{"formula": "Tl2HgPdCl6", "space_group": "C2/m", "property": "Bader charges", "method": {"name": "r²SCAN+rVV10, with Bader's analysis of the density", "program": "our DFT code", "known_error": "In our tests on over 100 crystals, our DFT code's and VASP's mean charges of an element differed by 0.01 e in the median, and by about 0.3 e at most, in perchlorates, where our DFT code's match a calculation with all the electrons."}, "notes": ["Sites are numbered by element in the order of the structure's list, and are given only where an element's atoms differ by 0.05 e or more.", "A Bader charge is not an oxidation state: in a salt it's usually smaller, and in an alloy it also counts how the atoms share the space.", "Our own script averages the atoms' charges, and gives any maximum of the density on a bond between two like atoms of a non-metal or metalloid to those atoms.", "The values leave out spin–orbit coupling.", "The remaining notes are on the crystal's structure and ground state.", "In our tests on compounds of Rh, Ir, Pd, Pt or Au with oxygen or a halogen, the gap in r²SCAN+rVV10 was typically 30 to 50% narrower than HSE06's, which may itself be too wide."], "structure": {"cell": {"a": 11.612, "b": 6.852, "c": 7.857, "beta": 118.26}, "sites": [["Tl", "4i", 0.2178, 0, 0.7061], ["Hg", "2a", 0, 0, 0], ["Pd", "2d", 0, 0.5, 0.5], ["Cl", "4i", 0.2272, 0, 0.1363], ["Cl", "8j", 0.0519, 0.2621, 0.3384]], "relaxed_in": "r²SCAN+rVV10", "starting_structure": "a calculated one from the Alexandria database"}, "values": {"mean_charges_e": {"Tl": 0.78, "Hg": 0.87, "Pd": 0.71, "Cl": -0.52}, "charges_of_unlike_sites_e": {"Cl1": -0.48, "Cl2": -0.54}, "mean_basin_volumes_Å3": {"Tl": 31.3, "Hg": 22.9, "Pd": 16.9, "Cl": 28.2}}, "ground_state": {"method": "r²SCAN+rVV10", "program": "our DFT code", "energy_above_hull_meV_per_atom": 21, "magnetic_order": "none"}, "run_times": {"this_property": ["Our DFT code, r²SCAN+rVV10 single point with Bader charges (10 atoms, 144 k-points): 13 s on 16 vCPUs (Intel Xeon)."]}}